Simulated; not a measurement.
{"formula": "K2PaNpO6", "space_group": "Fm-3m", "property": "relaxed structure and formation energy", "method": {"name": "r²SCAN", "program": "dft", "known_error": "On compounds of Pa to Cm in our tests, with or without rVV10, it missed over 50 measured formation enthalpies by 0.07 to 0.08 eV per atom and 147 volumes by 2.2% on average."}, "notes": ["A learned potential took the relaxation's first steps, and DFT finished it. No distortion of lower symmetry was looked for, except any that an order of spins or orbitals brings, so the crystal may be unstable against one.", "The values with spin–orbit coupling rest on a further run, with no atom moved and the spins started along c. All the others leave it out. With Pa to Cm we haven't tested the coupling's effect on the formation energy against measurement, and it can differ much between functionals and between programs.", "The hull is built from a list of measured and predicted phases of these elements, in the same method. Most of those were relaxed by a learned potential and then loosely by DFT, which in a few left the potential's cell as it was.", "In our tests the cohesive energies of Th to Cm missed by up to 1 eV per atom.", "The formation energy is relative to bcc K, tetragonal Pa, α-Np and O₂ molecules.", "Our list of phases has no other structure of this formula, so none was compared.", "Few compounds of Pa have been made, so a missing competing phase is likelier than usual.", "A partly filled 5f shell has several states in r²SCAN, and a calculation can end in one that is up to 0.1 eV per atom above the lowest, with another gap and another ranking of the magnetic orders.", "The moments on neptunium are the spins alone, without the orbital moment, which opposes the spin and is usually as large or larger. The real moments on neptunium, and their order, may be quite different, or they may vanish.", "Protactinium and neptunium have no stable isotopes, so this crystal is radioactive.", "With spin–orbit coupling a gap in r²SCAN is usually too narrow, so it needn't be nearer the real one than the gap without.", "r²SCAN can choose the wrong magnetic order, or give one to a crystal that really has none."], "caution": "Some of these results are doubtful; see the notes after them.", "structure": {"cell": {"a": 8.634}, "sites": [["K", "8c", 0.25, 0.25, 0.25], ["Pa", "4a", 0, 0, 0], ["Np", "4b", 0.5, 0.5, 0.5], ["O", "24e", 0.2517, 0, 0]], "relaxed_in": "r²SCAN", "before_relaxation": {"source": "a calculated one from the Alexandria database", "space_group": "Fm-3m", "cell": {"a": 8.684}, "sites": [["K", "8c", 0.25, 0.25, 0.25], ["Pa", "4a", 0, 0, 0], ["Np", "4b", 0.5, 0.5, 0.5], ["O", "24e", 0.252, 0, 0]]}}, "values": {"formation_energy_eV_per_atom": -3.171, "energy_above_hull_meV_per_atom": 19, "cohesive_energy_eV_per_atom": 6.12, "band_gap_eV": 0.89, "gap_is_direct": true, "least_direct_gap_eV": 0.89, "density_g_per_cm3": 6.63, "volume_Å3_per_atom": 16.09, "magnetic_order": "ferromagnetic", "kind_of_order_is_decided_in_this_method": false, "net_moment_μB_per_formula_unit": 2.0, "formation_energy_with_spin_orbit_eV_per_atom": -3.196, "band_gap_with_spin_orbit_eV": 0.68, "dimensions_of_bonding": 3, "is_polar": false, "nearest_neighbours_Å": {"Np–O": 2.14, "Pa–O": 2.17, "K–O": 3.05}, "neighbours": {"K": "12 O at 3.05 Å [KO₁₂ cuboctahedron]", "Pa": "6 O at 2.17 Å [PaO₆ octahedron]", "Np": "6 O at 2.14 Å [NpO₆ octahedron]", "O": "1 Np at 2.14 Å, 1 Pa at 2.17 Å and 4 K at 3.05 Å"}, "shortest_distances_of_other_pairs_Å": {"K–Pa": 3.74, "K–Np": 3.74}, "lowest_mixture_of_other_formulas": [{"formula": "KPaO3", "space_group": "Pm-3m", "share_of_atoms": 0.5, "formation_energy_eV_per_atom": -3.368, "structure_is_from": "the Materials Project"}, {"formula": "K2NpO4", "space_group": "I4/mmm", "share_of_atoms": 0.35, "formation_energy_eV_per_atom": -2.722, "structure_is_from": "the Materials Project"}, {"formula": "NpO2", "space_group": "Fm-3m", "share_of_atoms": 0.15, "formation_energy_eV_per_atom": -3.689, "structure_is_from": "the Materials Project"}], "energy_above_that_mixture_meV_per_atom": 19}, "notes_on_the_results": {"notes": ["Through its 6 O, Pa shares corners with 6 Np. Through its 6 O, Np shares corners with 6 Pa. That count leaves out K.", "The magnetic order is undecided, since the lowest states are too close to rank with confidence.", "The gap depends on the order: in r²SCAN and on the same k-points, another state, with opposed spins and no net moment, has a gap that is 0.17 eV wider.", "A distortion to a lower symmetry strains the crystal by up to 0.5%, which is averaged out in the structure that is given.", "The band gap is direct, at L. Both edges of the gap belong to the majority spin. r²SCAN puts the filled 5f levels of neptunium too high and the empty ones too low, so the real gap may be much wider than r²SCAN's, as it was by 1.5 to 2 eV in our tests of three dioxides.", "Spin–orbit coupling changes the gap by at most a third, and on average narrows the direct gaps by under a third of the least one, so the bands are taken not to be inverted by it."]}, "run_times": {"relaxation_and_ground_state": ["The learned potential PET-OMat, first guess at the structure, which DFT may not use (10 atoms): 10 s on 4 vCPUs (AMD EPYC).", "r²SCAN single point, 18 runs: from 3 s (10 atoms, 5×5×5 k-mesh, light settings) to 2.2 min (20 atoms, 64 k-points, spin-polarised, light settings) on 4 vCPUs, summing to 13 min.", "r²SCAN single point, 8 runs (spin-polarised): from 11 s (10 atoms, 4×4×4 k-mesh, light settings) to 99 s (20 atoms, 64 k-points, light settings) on 16 vCPUs, summing to 8.6 min.", "r²SCAN relaxation, 3 runs (spin-polarised): from 20 s (10 atoms, 6×6×6 k-mesh, 4 steps) to 3.8 min (20 atoms, 108 k-points, 10 steps) on 16 vCPUs (Intel Xeon), summing to 4.6 min.", "r²SCAN single point with band energies (10 atoms, 6×6×6 k-mesh, bands at 101 k-points, spin-polarised): 25 s on 16 vCPUs (Intel Xeon).", "r²SCAN single point with band energies, 3 runs (10 atoms, spin-polarised): from 24 s (4×4×4 k-mesh, bands at 12 k-points) to 66 s (6×6×6 k-mesh, bands at 12 k-points) on 4 vCPUs (Intel Xeon), summing to 2.3 min.", "r²SCAN+SOC single point with band energies, 2 runs (10 atoms, 4×4×4 k-mesh): 2.2 min (bands at 12 k-points) and 3.2 min (with a search for the band edges over many further k-points) on 16 vCPUs (Intel Xeon).", "Together these used 6.1 vCPU-hours."]}}